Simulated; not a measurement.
{"formula": "AuZn", "space_group": "I4_1/amd", "property": "electric field gradients and quadrupole couplings", "method": {"name": "r²SCAN", "program": "dft", "known_error": "These runs use's own PAW data, which differ from the ground state's."}, "notes": ["The gradients are for atoms at rest. Vzz is the tensor's principal value of largest size. A coupling is the size of eQVzz/h, for the isotope's tabulated quadrupole moment Q (Stone, IAEA, INDC(NDS)-0833, 2021).", "Spin–orbit coupling is left out, which can move the gradients at and beside Au. In our tests it moved some heavy elements' by next to nothing, and Bi's in Bi₂Se₃ by over half."], "caution": "Some of these results are doubtful; see the notes after them.", "values": {"sites": {"Au": {"Vzz_1e21_V_per_m2": -11.5, "asymmetry": 0.0, "Vzz_axis": "along c", "isotope": "197Au", "quadrupole_coupling_size_MHz": 152, "highest_NQR_line_MHz": 75.8}, "Zn": {"Vzz_1e21_V_per_m2": 1.85, "asymmetry": 0.0, "isotope": "67Zn", "quadrupole_coupling_size_MHz": 5.47, "highest_NQR_line_MHz": 1.64}}}, "structure": {"origin_choice": 2, "cell": {"a": 3.824, "c": 8.561}, "sites": [["Au", "4a", 0, 0.75, 0.125], ["Zn", "4b", 0, 0.25, 0.375]], "relaxed_in": "r²SCAN", "starting_structure": "a calculated one from the Alexandria database"}, "ground_state": {"method": "r²SCAN", "program": "dft", "energy_above_hull_meV_per_atom": 12, "magnetic_order": "none"}, "notes_on_the_results": {"notes": ["By Löwdin's projections in the DFT code, Au's d orbitals hold 9.77 electrons, and dxy + dx²−y² − (dxz + dyz)/2 − dz² is 0.00, with z along the axis of Vzz. These counts move charge from anions to cations, so they compare only between sites with like neighbours, and to about 0.03 electron. A positive imbalance makes Vzz more positive, but uneven p orbitals, which aren't counted, often outweigh it.", "The gradient at Au is less sure than the known error says. Those of linear gold(I) were 11 to 38% too small, and those of square-planar gold(III) up to 1.9 mm/s off, most of all where the measured one is near zero.", "At Zn, a coarser mesh of k-points may change the gradient by up to a quarter, or by 0.04 × 10²¹ V/m² where it is small.", "The remaining notes are on the crystal's structure and ground state.", "The crystal lies 12 meV per atom above another structure of this formula, one built by analogy with a form of AuBe, in space group P2_13."]}, "run_times": {"this_property": ["r²SCAN single point with electric field gradients (4 atoms, 16,200 k-points): 59 s on 4 vCPUs (Intel Xeon).", "r²SCAN single point with electric field gradients on a coarser k-mesh as a check (4 atoms, 6,615 k-points): 26 s on 4 vCPUs (Intel Xeon).", "r²SCAN single point (4 atoms, 3,456 k-points): 20 s on 4 vCPUs (Intel Xeon).", "Together these used 7.0 vCPU-minutes."]}}